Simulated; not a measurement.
{"formula": "NbNi8RhAl2", "space_group": "P4/mmm", "property": "magnetic ground state among collinear orders", "method": {"name": "r²SCAN", "program": "dft", "known_error": "On metals of V to Ni other than oxides and halides in our tests, it told rightly whether a magnet has a net moment or is an antiferromagnet in 82 of 96, made strong magnets' net moments 14% too large on average, and gave moments to 13 of 22 that have no magnetic order. Its competing phases and elements may have used any of our builds. Put on one zero, their energies agreed within 0.13 meV per atom in nine of ten, but about one magnetic run in fifty ended in another state."}, "notes": ["The moments are spins alone, and a site's is that within a sphere whose radius is about 0.4 of its atom's shortest bond.", "A label such as Ni1 counts that element's sites, in the structure's order.", "Moments that are too large can reverse the polarisation's sign, as they do in iron.", "In our tests r²SCAN made most magnetic metals' net moments too large, a few by over half. A weak moment can be several times too large, and even a large one may not be real."], "caution": "Some of these results are doubtful; see the notes after them.", "values": {"magnetic_order": "ferromagnetic", "kind_of_order_is_decided_in_this_method": false, "net_moment_μB_per_formula_unit": 1.62, "magnetisation_T": 0.14, "site_moments_μB": {"Nb": -0.06, "Ni1": 0.3, "Ni2": 0.33, "Ni3": 0.18, "Rh": 0.05}, "spin_polarisation_at_fermi_level_percent": -76, "list_of_orders": [{"order": "parallel spins", "energy_meV_per_magnetic_atom": 0}, {"order": "spins opposed in none of the Ni2–Ni2 pairs at 3.40 Å and 1/5 at 7.25 Å (0.3 μB on only half of the Ni)", "energy_meV_per_magnetic_atom": 2.0}, {"order": "spins opposed in all of the Ni2–Ni2 pairs at 3.40 Å and 1/5 at 7.25 Å (0.3 μB on only 1/4 of the Ni)", "energy_meV_per_magnetic_atom": 8.3}, {"order": "no moments", "energy_meV_per_magnetic_atom": 9.6}]}, "structure": {"cell": {"a": 3.623, "c": 10.64}, "sites": [["Nb", "1a", 0, 0, 0], ["Ni", "2e", 0, 0.5, 0.5], ["Ni", "2h", 0.5, 0.5, 0.3404], ["Ni", "4i", 0, 0.5, 0.1792], ["Rh", "1c", 0.5, 0.5, 0], ["Al", "2g", 0, 0, 0.341]], "relaxed_in": "r²SCAN", "starting_structure": "a calculated one, made by putting other elements into a structure from the Materials Project or the Crystallography Open Database and relaxing it with the learned potential PET-OMat"}, "ground_state": {"method": "r²SCAN", "program": "dft", "energy_above_hull_meV_per_atom": 34}, "notes_on_the_results": {"notes": ["By their coarse meshes of k-points, the list's energies can be several meV off.", "The polarisation is averaged over about 0.1 eV, and is negative since it favours the minority spin.", "The magnetic order is undecided, since the lowest states are too close to rank with confidence. One of them has opposed spins and no net moment, and the values are for another. DFT often gives a metal weak moments that the real one lacks, so this one's may not be real.", "This is the lowest state found from 19 collinear starts. The list's distances and energies, per Ni, are from rougher runs with fewer k-points, on the structure relaxed from parallel spins. With the two compared states relaxed and with the full k-points, the best other state lies 2.0 meV per Ni higher."]}}